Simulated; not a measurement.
{"formula": "Rb2MgSn", "space_group": "Cmcm", "property": "band gap", "method": {"name": "HSE06, without phonons or spin–orbit coupling, but for the values that name the coupling", "program": "dft", "known_error": "In our tests on 27 semiconductors to which it gave under 1 eV, HSE06 missed the measured gap by 0.2 eV on average."}, "notes": ["The change that spin–orbit coupling makes to the gap is from HSE06 made self-consistent with it.", "Coordinates of k are in the reciprocal axes of the conventional cell."], "values": {"band_gap_eV": 0.44, "gap_type": "indirect", "valence_top_at": "zone-boundary point k = (1, 0, 0)", "conduction_bottom_at": "Γ", "least_direct_gap_eV": 0.71, "least_direct_gap_at": "Γ", "band_gap_with_spin_orbit_eV": 0.44, "least_direct_gap_with_spin_orbit_eV": 0.71}, "structure": {"cell": {"a": 11.533, "b": 8.977, "c": 6.695}, "sites": [["Rb", "8g", 0.1693, 0.3641, 0.25], ["Mg", "4a", 0, 0, 0], ["Sn", "4c", 0, 0.7519, 0.25]], "relaxed_in": "r²SCAN", "starting_structure": "a calculated one from the Open Quantum Materials Database"}, "ground_state": {"method": "r²SCAN", "program": "dft", "energy_above_hull_meV_per_atom": 0, "band_gap_eV": 0.42, "band_gap_with_spin_orbit_eV": 0.43, "magnetic_order": "none"}, "run_times": {"this_property": ["HSE06 single point with band energies, 2 runs (8 atoms): 11 s (3×3×3 k-mesh, bands at 1 k-point) and 18 s (54 k-points, bands at 6 k-points) on 16 vCPUs (AMD EPYC).", "HSE06+SOC single point with band energies (8 atoms, 3×3×3 k-mesh, bands at 1 k-point): 55 s on 16 vCPUs (AMD EPYC).", "Together these used 22 vCPU-minutes."]}}